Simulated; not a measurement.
{"formula": "W2CrMn3", "space_group": "R-3m", "property": "orbital make-up of the electronic states", "method": {"name": "r²SCAN, with Löwdin's projections of the states", "program": "our DFT code", "known_error": "In our tests on 61 crystals, our DFT code and VASP agreed within 0.05 eV on a centre and 1 point on a share nine times in ten, but another choice of orbitals often changes a share by 10 to 60% of itself, and typically moves a centre by 0.1 eV, or by 0.3 for an early metal's d and 0.7 for a metal's p."}, "notes": ["Our DFT code projects the states on free atoms' orbitals, made orthogonal by Löwdin's method, and our own script averages over energy, so counts and shares are approximate.", "A shell's centre is the mean energy of the middle 80% of its filled states, over all its element's atoms, and its marks are the means around their 10% and 90% points. Its count includes its share of the bonds, so a formally empty shell has one too.", "Energies are from the Fermi level, and states are counted down to −12 eV, or −17 for W 5d and Cr 3d. A shell may have gaps between its marks, so its centre is a mean and needn't be a level. Weight in a distant band can pull a mark far out, and the centre too.", "Densities of states are of both spins, and are converged to about 5%, except beside narrow peaks and in dips. Those at the Fermi level are averaged over about 0.1 eV, so beside a steep edge they take in its tail.", "The rest of the states lies in shells that aren't named, such as most elements' outer s, or in no orbital, as between the atoms. Most metals' empty p shells aren't projected on, so their neighbours' counts and shares take in part of that weight.", "These states are calculated without spin–orbit coupling, which would split W 5d.", "The remaining notes are on the crystal's structure and ground state.", "r²SCAN puts the magnetic metals Cr, Fe and Co too low in energy beside many of their compounds, so one that has been made can seem unstable, most of all where that element is among its competing phases.", "r²SCAN can give a metal moments that are too large, or that the real one lacks, and can choose the wrong order."], "values": {"filled_shells": {"W 5d": {"electrons_per_atom": 5.0, "centre_eV": -2.72, "lower_mark_eV": -4.9, "upper_mark_eV": -0.7}, "Cr 3d": {"electrons_per_atom": 5.2, "centre_eV": -2.81, "lower_mark_eV": -4.7, "upper_mark_eV": -1.1}, "Mn 3d": {"electrons_per_atom": 5.8, "centre_eV": -2.55, "lower_mark_eV": -4.6, "upper_mark_eV": -0.8}}, "states_at_the_fermi_level_per_eV_per_atom": 0.82, "mean_states_per_eV_per_atom_in_ranges_from_the_fermi_level": {"−1.5 to 0 eV": 0.94, "−0.3 to 0 eV": 0.71, "0 to 0.3 eV": 0.96, "0 to 1.5 eV": 1.06}, "shares_at_the_fermi_level_percent": {"Mn 3d": 46, "W 5d": 34, "Cr 3d": 13, "the rest": 7}, "states_at_the_fermi_level_per_eV_per_atom_of_its_element": {"W 5d": 0.82, "Cr 3d": 0.64, "Mn 3d": 0.76}}, "structure": {"cell": {"a": 4.865, "c": 11.439}, "sites": [["W", "6c", 0, 0, 0.3761], ["Cr", "3a", 0, 0, 0], ["Mn", "9d", 0.5, 0, 0.5]], "relaxed_in": "r²SCAN", "starting_structure": "a calculated one from the Alexandria database"}, "ground_state": {"method": "r²SCAN", "program": "our DFT code", "energy_above_hull_meV_per_atom": 158, "magnetic_order": "ferrimagnetic"}, "notes_on_the_results": {"notes": ["Within 1.5 eV of the Fermi level the density of states, per eV and atom and averaged over about 0.1 eV, is highest (1.39) at the lower end of that range. Within 1.5 eV of the Fermi level it is lowest (0.67) at −0.30 eV."]}, "run_times": {"this_property": ["Our DFT code, r²SCAN single point with density of states (6 atoms, 9×9×9 k-mesh, 17×17×17 k-mesh for the density of states, spin-polarised): 24 s on 16 vCPUs (AMD EPYC)."]}}